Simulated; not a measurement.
{"formula": "WSi2O6", "space_group": "C2/c", "property": "band gap", "method": {"name": "HSE06, without phonons or spin–orbit coupling", "program": "dft", "known_error": "In our one test on a magnet of a 4d or 5d metal HSE06's gap was about 2 eV wider than the measured one, and in 44 magnetic insulators of 3d metals it missed by 0.7 eV on average."}, "notes": ["Those differ slightly, which adds to the error of any difference between the runs, and can by itself fail a check.", "HSE06's band edges were sought on its k-mesh, at points where the ground state's bands lie at or near their edges, and where its own levels pointed to a narrower gap. So a place that symmetry doesn't fix is usually taken from those bands, and is only rough.", "Spin–orbit coupling, which is left out, may change this gap.", "An atomic sphere holds only a third to three quarters of a 4d or 5d ion's spin.", "Coordinates of k are in the reciprocal axes of the conventional cell.", "The remaining notes are on the crystal's structure and ground state.", "The gap in r²SCAN+U may be too narrow, but a U on Mo or W can also open a gap in a crystal that is really a metal.", "The magnetic orders were compared without spin–orbit coupling, which is strong on W, and can change which is lowest.", "r²SCAN+U can choose the wrong magnetic order, or give one to a crystal that really has none."], "caution": "Some of these results are doubtful; see the notes after them.", "values": {"band_gap_eV": 1.72, "gap_type": "direct", "valence_top_at": "near k = (0, 0.37, 0)", "conduction_bottom_at": "near k = (0, 0.37, 0)", "least_direct_gap_eV": 1.72, "band_gap_with_spin_orbit_eV": null, "sizes_of_the_largest_moments_within_atomic_spheres_μB": {"W": 0.9}}, "structure": {"cell": {"a": 9.724, "b": 9.093, "c": 5.373, "beta": 110.65}, "sites": [["W", "4e", 0, 0.1061, 0.25], ["Si", "8f", 0.1933, 0.4187, 0.2457], ["O", "8f", 0.1237, 0.0641, 0.6352], ["O", "8f", 0.1397, 0.2516, 0.2082], ["O", "8f", 0.1387, 0.4977, 0.4636]], "relaxed_in": "r²SCAN+U (U = 3 eV on W)", "starting_structure": "a calculated one from the Alexandria database"}, "ground_state": {"method": "r²SCAN+U", "program": "dft", "energy_above_hull_meV_per_atom": 84, "band_gap_eV": 1.92, "band_gap_with_spin_orbit_eV": 1.95, "magnetic_order": "ferromagnetic", "kind_of_order_is_decided_in_this_method": false}, "notes_on_the_results": {"notes": ["Both edges belong to the majority spin.", "HSE06 can hold up moments and open a false gap in a compound of a 4d or 5d metal that is really a metal, as many ruthenates and molybdates are.", "HSE06 with spin–orbit coupling isn't set up here for magnets. The change that the coupling makes in r²SCAN+U would leave a gap of 1.75 eV, but what it does to this partly filled shell there needn't hold in HSE06.", "The remaining notes are on the crystal's structure and ground state.", "Started from a learned potential's guess instead, DFT relaxes the crystal into another form, with space group C2/c and 11.99 Å³ per atom, which is 10 meV per atom lower.", "One compound that might be among its lowest competing phases, W₈O₂₁ (from the Materials Project, space group Pbam, with 116 atoms in its primitive cell), went uncalculated, so the energy above the hull may be too low.", "Another structure of this formula, one from the Materials Project in space group C2/c too, with much the same sites but 3% smaller in volume, lies 10 meV per atom below the crystal.", "The magnetic order is undecided, since the lowest states are too close to rank with confidence.", "The gap depends on the order: in r²SCAN+U and on the same k-points, another state, with opposed spins and no net moment, has a gap that is 0.06 eV wider.", "A U works against bonds between atoms of Mo or W, and favours moments in their place: in our tests with r²SCAN, it removed the pairs of MoO₂'s measured structure, and took the real La₂Mo₂O₇ from 9 to 67 meV per atom above the hull. Here such atoms have moments and lie near enough to bond, so those moments, the structure and any gap may be false, and the crystal may seem more stable than it is."]}, "run_times": {"this_property": ["HSE06 single point with band energies (18 atoms, 36 k-points, bands at 7 k-points, spin-polarised): 38 s on 16 vCPUs (AMD EPYC).", "PBEsol+U single point, 2 runs (18 atoms, 12 k-points, spin-polarised): 6 to 8 s each on 4 vCPUs (AMD EPYC).", "PBEsol+U search for the lowest filling of the orbitals (18 atoms, 12 k-points, spin-polarised, light settings): 31 s on 4 vCPUs (AMD EPYC).", "HSE06 single point with band energies (18 atoms, 36 k-points, bands at 7 k-points, spin-polarised): 2.9 min on 16 vCPUs (AMD EPYC).", "Together these used 60 vCPU-minutes."]}}